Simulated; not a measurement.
{"fragment": "CoI2", "formula": "CoI2", "face": "CoSi(100)", "about": "Part of a network of reactions for the thermal atomic layer deposition of CoSi on itself. The slab was cut from the crystal at rev-vdW-DF2's lattice (a = 4.419 Å), and is 7.5 Å thick, with its lowest 50% of atoms held and Co and Si outermost. In rev-vdW-DF2 it had the lowest surface energy, by only 1 to 3%, of 29 endings of 6 low-index faces that aren't polar, each in its smallest cell, at chemical potentials midway between those of the film's equilibria with its two neighbouring solids. In rev-vdW-DF2's tests of this slab with Cl, CO and an adatom, a finer k-mesh than the energies' moved an energy of adsorption by up to 0.008 eV (0.5%), a wider cell (where the site was the same) by 0.005 eV (0.3%), and more held layers by 0.01 eV (0.7%), where the percentages are of those energies' mean size. The clean slab has no moment in rev-vdW-DF2, but r²SCAN+rVV10 has a magnetic state that is 20 meV an atom lower, which isn't used.", "method": "Plane-wave PAW DFT. rev-vdW-DF2 made the structures and vibrations, from starts that learned potentials proposed, and r²SCAN+rVV10, optB88-vdW and RPBE are single points on those structures. optB88-vdW is close kin to rev-vdW-DF2, so their agreement shows little, and RPBE has no dispersion, so it binds large fragments too weakly. A star marks what is adsorbed. Each fragment is alone in its cell on a clean face, where a film that grows is crowded and rough. Energies are electronic, with no zero-point energy unless they say so. The slab is Co48Si48, with its lowest 48 atoms held, in a cell of 1.17 nm² by 22.5 Å, with a dipole correction. Its k-mesh is 2×2 shifted for structures and 3×3 for energies, which are extrapolated from a Gaussian smearing of 0.2 eV. Each energy had a search for lower electronic states. rev-vdW-DF2's also tested for a magnet, and the other methods have spin only where it found one. Free molecules and solids were relaxed in rev-vdW-DF2 too, in cells and meshes of their own, and each method has one cutoff for them and the slab. Atoms count as bonded within 1.22 times the sum of their covalent radii plus 0.1 Å, and hollows of different stacking aren't told apart. Wavenumbers are with the slab held still, so by the reduced mass the stretch of a bond to one of its atoms is too low, by up to about half where that atom is much the lighter.", "search": "The learned potential PET-MAD relaxed 112 starts, which were made by docking it at random sites. It then tried 64 changes to the lowest. Another learned potential relaxed 144 more starts. DFT relaxed 3 of the proposed structures.", "known_errors": ["Against 9 binding energies of H, O and small molecules on Ru, Rh and Ir, derived from measurements, the mean absolute error was 0.33 eV (29% of the mean size) in rev-vdW-DF2, 0.49 (43%) in r²SCAN+rVV10, 0.33 (29%) in optB88-vdW and 0.29 (25%) in RPBE. In rev-vdW-DF2, all of them were too strong. RPBE's error is mostly that of NH₃ and two alkanes, which it binds too weakly or not at all. In rev-vdW-DF2, 7 differences between them of over 0.2 eV (0.61 on average) were 25% off, and 100% had the right sign. So rev-vdW-DF2 missed our pass mark (0.2 eV and 25%, with differences under 50% off and 85% right in sign). Trends between faces are barely tested. No measured case had a halogen, a precursor or a large ligand, or was on Mo or a compound.", "In all 26 whole reactions that were checked against tabulated enthalpies (of metal halides, carbonyls and RuO₄), all four methods put the way from the gaseous precursor to the film too far uphill, by a mean 1.6 to 1.9 eV a molecule (47% to 57% of the mean size). Their spread doesn't show this error, and how it's shared among the steps is unknown.", "A random 75 early fragments were searched again, about three times as hard and from another seed. In rev-vdW-DF2 that found a state over 0.1 eV lower (3% of a mean formation energy) in 6 of them, by at most 0.8 eV. The larger ones among them had had about 50 to 65 starts on PET-MAD, where later ones have 112."], "first_starts_that_became_something_else_on_PET-MAD": {"CoI* + I*": 17}, "adsorption_energy_eV": {"reaction": "CoI2(g) → CoI2*", "unpaired_electrons_in_the_gas": 3, "rev-vdW-DF2": -4.49, "r²SCAN+rVV10": -4.0, "optB88-vdW": -4.35, "RPBE": -2.97, "range": "1.52 eV, 38% of their mean size (0.49 eV without RPBE)", "signs": "agree"}, "formation_energy_eV": {"reaction": "Co(solid) + 2 HI(g) → CoI2* + H2(g)", "rev-vdW-DF2": -3.41, "r²SCAN+rVV10": -3.48, "optB88-vdW": -3.48, "RPBE": -2.48, "range": "1.00 eV, 31% of their mean size (0.07 eV without RPBE)", "signs": "agree"}, "desorption": {"about": "Whole, by detailed balance with an ideal gas, assuming that every collision sticks with no barrier, on 15 sites a nm². It may react sooner. The adsorbate's atoms vibrate harmonically on a rigid slab, with imaginary modes and those under 50 cm⁻¹ raised to that, which understates the entropy of what is loosely bound.", "°C": [200, 300, 400], "rev-vdW-DF2_zero_point_change_on_adsorbing_eV": 0.03, "free_energy_of_adsorption_at_10_Pa_eV": {"rev-vdW-DF2": [-3.07, -2.78, -2.5], "r²SCAN+rVV10": [-2.58, -2.29, -2.01], "optB88-vdW": [-2.92, -2.64, -2.35], "RPBE": [-1.54, -1.26, -0.97]}, "log10_rate_constant_per_s": {"rev-vdW-DF2": [-29.0, -20.9, -15.1], "r²SCAN+rVV10": [-23.8, -16.5, -11.4], "optB88-vdW": [-27.5, -19.6, -14.0], "RPBE": [-12.8, -7.4, -3.7], "range": [16.2, 13.5, 11.4], "range_without_RPBE": [5.2, 4.4, 3.7]}}, "in_rev-vdW-DF2": {"bonded": "Co to 3 Co and 2 Si; I to 1 Co (×2)", "bonds_to_the_slab_Å": {"Co1–Si(s)": [2.18, 2.2], "Co1–Co(s)": [2.54, 2.66, 2.78], "I2–Co(s)": [2.56], "I3–Co(s)": [2.56]}, "own_bonds_Å": {"Co1–I2": 2.55, "Co1–I3": 2.51}, "bader_charge_e": -0.67, "bader_charges_e": {"Co1": -0.17, "I2": -0.26, "I3": -0.24}, "work_function_eV": {"clean": 4.79, "with_it": 4.93}, "d_band_centre_of_the_bonded_atoms_when_clean_eV": -1.15, "largest_move_of_a_slab_atom_Å": 0.16, "wavenumbers_cm-1": "27 37 57 85 112 121 184 237 265", "poses_and_their_eV_above_it_on_the_structures_mesh": [["Co to 3 Co and 2 Si; I to 1 Co (×2)", 0.0], ["Co to 3 Co and 2 Si; I to 1 Co (×2)", 0.1], ["Co to 2 Co and 2 Si; I to 1 Co and 1 Si; I to 1 Co", 0.28]], "structure_Å": "Co1 0.00 0.00 1.18; I2 -1.30 -1.72 2.54; I3 1.92 0.80 2.58; Co(s) -1.66 0.18 -0.88; Si(s) 0.51 -0.81 -0.77; Si(s) -0.09 1.89 0.06; Co(s) 2.16 0.71 0.04; Co(s) -1.04 -2.33 0.07"}, "run_times": ["a search for a fragment's poses with the learned potential PET-MAD (99 atoms): 504 s on 16 vCPUs (AMD EPYC).", "relaxations with a learned potential, and not DFT (99 atoms): 15 s on one shared H100.", "rev-vdW-DF2 relaxation of a slab, 4 runs (96 to 99 atoms): 26 to 233 s each on 16 vCPUs (AMD EPYC).", "rev-vdW-DF2 single point on a slab, with a search for lower electronic states, 3 runs (96 to 99 atoms): 20 to 656 s each on 16 vCPUs (AMD EPYC).", "r²SCAN+rVV10 single point on a slab, with a search for lower electronic states, 2 runs (96 to 99 atoms): 140 to 202 s each on 16 vCPUs (AMD EPYC).", "optB88-vdW single point on a slab, with a search for lower electronic states, 2 runs (96 to 99 atoms): 38 to 82 s each on 16 vCPUs (AMD EPYC).", "RPBE single point on a slab, with a search for lower electronic states, 2 runs (96 to 99 atoms): 33 to 65 s each on 16 vCPUs (AMD EPYC).", "rev-vdW-DF2 force constants of an adsorbate by finite differences in the DFT code (99 atoms): 524 s on 16 vCPUs (Intel Xeon)."]}